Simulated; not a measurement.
{"formula": "Cu5Zn7", "space_group": "C2/m", "property": "optical response and colour of a metal", "method": {"name": "r²SCAN", "program": "dft", "known_error": "In our tests on 21 metals, its reflectance near 633 nm missed the measured one by 4 percentage points in the median, but by 19 to 28 in copper, TiN and AuAl₂, and in an earlier test by 38 in VN."}, "notes": ["The spectrum is that of independent particles, without local fields or spin–orbit coupling. The free electrons' damping isn't calculated, but taken as 0.1 eV. The transitions between bands are smeared by 0.1 eV, and their lifetimes, which would smooth peaks and dips, are left out.", "A reflectance is a flat surface's at normal incidence, and the colour is that of its mirror reflection in daylight. They and ε are means over polarisations. The film is free-standing and has that mean ε, and the sunlight is AM1.5G. The sphere is far smaller than the wavelength, and a value for a range is a mean over photon energy. The dip is the lowest clear local minimum from 390 to 750 nm, and its place is only rough.", "r²SCAN puts the filled d bands of Cu too high, so any transitions from them begin too low, in a true metal by some tenths of an eV.", "The lowest plasmon is taken as the first energy at which ε₁ rises through zero with an ε₂ under 2, or under 5 if that zero is sharp. The strongest peak of energy loss can lie far higher. Over 8 eV ε₁ often grazes zero, so the plasmon can be many eV wide, and another zero could have counted. Its energy hasn't been tested against measurement."], "structure": {"cell": {"a": 13.409, "b": 2.676, "c": 9.659, "beta": 118.36}, "sites": [["Cu", "2a", 0, 0, 0], ["Cu", "4i", 0.1665, 0, 0.4995], ["Cu", "4i", 0.3038, 0, 0.2544], ["Zn", "2d", 0, 0.5, 0.5], ["Zn", "4i", 0.0338, 0, 0.7527], ["Zn", "4i", 0.3319, 0, 0.9926], ["Zn", "4i", 0.3601, 0, 0.7432]], "relaxed_in": "r²SCAN", "starting_structure": "a calculated one from the Alexandria database"}, "values": {"unscreened_plasma_energy_of_free_electrons_eV": 8.11, "least_unscreened_plasma_energy_over_polarisations_eV": 7.93, "polarisation_of_plasmon_and_onset": "none, as they are those of the mean ε", "lowest_plasmon_eV": 12.47, "interband_onset_eV": null, "reflectance_percent": {"450 nm": 60, "550 nm": 59, "633 nm": 76, "650 nm": 79}, "permittivity_at_633_nm": {"ε1": -12, "ε2": 8.2}, "dip_in_reflectance": {"wavelength_nm": 540, "reflectance_percent": 58}, "interband_ε2": {"0.5 eV": 113, "0.75 eV": 47, "1 eV": 23, "1.25 eV": 12, "1.5 eV": 7.7, "2 eV": 7.9, "3 eV": 13, "5 eV": 5.2}, "plasmonic_quality_−ε1/ε2_at_633_nm": 1.5, "colour_CIELAB": {"L*": 83, "a*": 8, "b*": 2, "C*": 8}, "sunlight_absorbed_by_an_opaque_piece_percent": 20, "daylight_through_a_10_nm_film_percent": 33, "width_of_hyperbolic_range_eV": 0.0, "absorption_of_a_small_sphere_in_water_um2_per_um3": {"400 to 700 nm": 17, "700 to 1350 nm": 1.3}, "mean_interband_ε2_from_800_to_2500_nm": 32}, "ground_state": {"method": "r²SCAN", "program": "dft", "energy_above_hull_meV_per_atom": 48, "magnetic_order": "none"}, "notes_on_the_results": {"notes": ["The free electrons' plasma energy is 8.11 eV (8.4 at 46° from c, 8.0 along b and 7.9 at 18° from a). With the transitions between bands, the lowest plasmon lies at 12.47 eV, where the mean ε₁ rises through zero and ε₂, with the free electrons' part, is 1.2.", "Up to 8 eV, the mean ε₂ of the transitions between bands has a local peak of 14 at 2.6 eV. It is already over 1 at 0.3 eV, the lowest energy that is looked at, so no onset is given. A clear window, in which it stays under 1 just above the plasmon, is looked for only where the plasmon lies under 5 eV.", "At 633 nm, by axis, ε is −17 + 7.1i at 4° from a, −12 + 5.7i along b and −8.3 + 12i nearly perpendicular to the ab plane. Depending on the polarisation, the reflectance runs from 63 to 84%, a contrast of 21 points.", "The absorption of a small sphere of it in water has no strong, clear peak between 0.5 and 5 eV, but rises to 98 μm² per μm³ by 5 eV. The sphere's plasmon needs ε₁ near −3.5 and a small ε₂."]}, "run_times": {"this_property": ["r²SCAN single point with independent-particle optics (12 atoms, 400 k-points, 141 bands, k·p interpolation between the k-points): 66 s on 16 vCPUs (AMD EPYC)."]}}